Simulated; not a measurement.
{"formula": "Rb3Ce3CdS8", "space_group": "R-3m", "property": "magnetic ground state among collinear orders", "method": {"name": "r²SCAN+rVV10", "program": "dft", "known_error": "On compounds of Ce, Yb and the actinides in our tests, it told rightly whether a magnet has a net moment or is an antiferromagnet in 29 of 41, and gave moments to 30 of 43 that have no magnetic order. Its competing phases and elements may have used any of our builds. Put on one zero, their energies agreed within 0.13 meV per atom in nine of ten, but about one magnetic run in fifty ended in another state."}, "notes": ["The moments are spins alone, and a site's is that within a sphere whose radius is about 0.4 of its atom's shortest bond.", "The polarisation is averaged over about 0.1 eV.", "r²SCAN leaves the 4f electron of trivalent Ce at the Fermi level, which can make an insulator a metal. A partly filled 4f shell has several states in r²SCAN, and a calculation can end in one that is up to 0.1 eV per atom above the lowest.", "r²SCAN+rVV10 can give a metal moments that are too large, or that the real one lacks, and can choose the wrong order.", "The moment on Ce is the spin alone, without the orbital moment, which opposes the spin and is usually larger."], "caution": "Some of these results are doubtful; see the notes after them.", "structure": {"cell": {"a": 8.145, "c": 23.014}, "sites": [["Rb", "9d", 0.5, 0, 0.5], ["Ce", "9e", 0.5, 0, 0], ["Cd", "3a", 0, 0, 0], ["S", "6c", 0, 0, 0.2677], ["S", "18h", 0.1648, 0.8352, 0.6033]], "relaxed_in": "r²SCAN+rVV10", "starting_structure": "a calculated one from the Alexandria database"}, "values": {"magnetic_order": "ferromagnetic", "kind_of_order_is_decided_in_this_method": false, "net_moment_μB_per_formula_unit": 1.0, "magnetisation_T": 0.026, "site_moments_μB": {"Ce": 0.39}, "spin_polarisation_at_fermi_level_percent": 100, "whole_band_gap_of_the_insulating_spin_eV": 1.55, "list_of_orders": [{"order": "spins opposed in none of the Ce–Ce pairs at 4.07 Å and all at 8.02 Å", "energy_meV_per_magnetic_atom": 0.0}, {"order": "parallel spins", "energy_meV_per_magnetic_atom": 0}, {"order": "spins opposed in 2/3 of the Ce–Ce pairs at 4.07 Å and 1/3 at 8.02 Å", "energy_meV_per_magnetic_atom": 3.9}, {"order": "spins opposed in 2/3 of the Ce–Ce pairs at 4.07 Å and 2/3 at 8.02 Å", "energy_meV_per_magnetic_atom": 4.0}]}, "ground_state": {"method": "r²SCAN+rVV10", "program": "dft", "energy_above_hull_meV_per_atom": 59}, "notes_on_the_results": {"notes": ["By their coarse meshes of k-points, the list's energies can be several meV off.", "The magnetic order is undecided, since the lowest states are too close to rank with confidence. One of them has opposed spins and no net moment, and the values are for another.", "This is the lowest state found from five collinear starts. The list's distances and energies, per Ce, are from rougher runs with fewer k-points, on the structure relaxed from parallel spins. With the full k-points, and relaxed only where that promised a gain, the best other state lies within 0.1 meV per Ce of it. The list leaves out the state without moments, which lies at +88.", "The ground state's Fermi level lies less than 0.1 eV above a gap of about 0.7 eV, with 1 electron between them for every 15 atoms, and less than 0.1 eV below a gap of about 0.4 eV, with 2 holes between them for every 15 atoms. It is a half-metal, with its gap in the minority spin."]}}